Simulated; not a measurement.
{"formula": "NiPt9Ga2", "space_group": "P4/mmm", "property": "plasma frequency and Fermi velocity", "method": {"name": "r²SCAN", "program": "The DFT code and BoltzTraP2 26.3.1", "known_error": "In our tests on 28 metals, its plasma frequencies missed the measured ones by 13% in the median and were mostly too high, most of all in the magnets Fe and FeSn, at 1.7 and 2.6 times the measured."}, "notes": ["BoltzTraP2 interpolated the bands from 4896 irreducible k-points. The sums over the Fermi surface are at 300 K, without spin–orbit coupling. The plasma frequency is Drude's, unscreened. All electrons are taken to have one mean free path λ, which isn't calculated. Correlations that make electrons heavier are left out.", "These are the figures of the magnetic order that is given, and can change much with that order.", "The remaining notes are on the crystal's structure and ground state.", "r²SCAN can give a metal moments that are too large, or that the real one lacks, and can choose the wrong order."], "caution": "The crystal's structure or ground state is in some doubt; see the notes after the results.", "structure": {"cell": {"a": 3.897, "c": 11.654}, "sites": [["Ni", "1a", 0, 0, 0], ["Pt", "1c", 0.5, 0.5, 0], ["Pt", "2e", 0, 0.5, 0.5], ["Pt", "2h", 0.5, 0.5, 0.3321], ["Pt", "4i", 0, 0.5, 0.1639], ["Ga", "2g", 0, 0, 0.3314]], "relaxed_in": "r²SCAN", "starting_structure": "a calculated one from the Alexandria database"}, "values": {"plasma_frequency_eV": 3.82, "rms_fermi_velocity_1e5_m_per_s": 3.16, "resistivity_times_mean_free_path_1e-16_ohm_m2": 11.6, "lowest_plasma_frequency_eV": 3.09, "highest_plasma_frequency_eV": 4.13, "resistivity_times_mean_free_path_along_best_axis_1e-16_ohm_m2": 9.91, "resistivity_times_mean_free_path_along_worst_axis_1e-16_ohm_m2": 17.4}, "ground_state": {"method": "r²SCAN", "program": "dft", "energy_above_hull_meV_per_atom": 40, "magnetic_order": "antiferromagnetic"}, "notes_on_the_results": {"notes": ["The plasma frequency is 4.13 eV in the ab plane and 3.09 along c, with a root mean square of 3.82. On their own k-mesh, these sums have 0.82 states per eV and atom at the Fermi level.", "The resistivity times λ is 9.91 × 10⁻¹⁶ Ω m² in the ab plane and 17.4 along c, with a harmonic mean of 11.6.", "The remaining notes are on the crystal's structure and ground state.", "In its magnetic order, a distortion strains the crystal by up to 0.3% and shifts atoms by up to 0.02 Å, which is averaged out in the structure that is given."]}, "run_times": {"this_property": ["r²SCAN single point with band energies, 43 runs (24 atoms, 270 k-points, spin-polarised): from 4.7 min (bands at 160 k-points) to 21 min (bands at 263 k-points) on 16 vCPUs, summing to 7.6 h.", "BoltzTraP2, band interpolation and Boltzmann transport, 5 runs (24 atoms, 32 bands): from 5 s (280 irreducible k-points) to 27 s (1,836 irreducible k-points) on 4 vCPUs, summing to 53 s.", "BoltzTraP2, band interpolation and Boltzmann transport (24 atoms, 32 bands, 4,896 irreducible k-points): 2.1 min on 32 vCPUs (AMD EPYC).", "Together these used 123 vCPU-hours."]}}